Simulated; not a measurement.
{"formula": "C7H8O9PbS", "space_group": "P-1", "property": "electric field gradients and quadrupole couplings", "method": {"name": "r²SCAN+rVV10", "program": "dft", "known_error": "In our tests on 74 crystals, 83 quadrupole couplings of various elements lay typically 10% from the measured ones, and within 25% four times in five, though small ones can be far off."}, "notes": ["The gradients are for atoms at rest. Vzz is the tensor's principal value of largest size. A coupling is the size of eQVzz/h, for the isotope's tabulated quadrupole moment Q (Stone, IAEA, INDC(NDS)-0833, 2021). A site's number counts its element's sites in the structure's order.", "Spin–orbit coupling is left out, which can move the gradients at and beside Pb. In our tests it moved some heavy elements' by next to nothing, and Bi's in Bi₂Se₃ by over half.", "We haven't compared a gradient at Pb with measurement, so the known error doesn't cover it.", "Our tests had no ²H. Where water or a CH₃, NH₃ or NH₄ group turns, a measured coupling is an average, and can be far smaller.", "The remaining notes are on the crystal's structure and ground state.", "The gap in r²SCAN+rVV10 is typically 20 to 30% too narrow, by our tests."], "caution": "Some of these results are doubtful; see the notes after them.", "structure": {"cell": {"a": 7.459, "b": 7.522, "c": 9.477, "alpha": 78.98, "beta": 78.69, "gamma": 93.51}, "sites": [["Pb", "2i", 0.216, 0.015, 0.1383], ["H", "2i", 0.0635, 0.8609, 0.4892], ["H", "2i", 0.1311, 0.4153, 0.851], ["H", "2i", 0.1415, 0.6825, 0.9676], ["H", "2i", 0.2156, 0.5389, 0.0737], ["H", "2i", 0.3225, 0.5601, 0.3077], ["H", "2i", 0.4414, 0.2771, 0.2386], ["H", "2i", 0.4274, 0.1436, 0.4963], ["H", "2i", 0.5465, 0.3002, 0.0744], ["C", "2i", 0.0129, 0.7275, 0.7302], ["C", "2i", 0.1264, 0.6072, 0.6544], ["C", "2i", 0.1744, 0.4477, 0.7322], ["C", "2i", 0.1823, 0.6465, 0.4989], ["C", "2i", 0.272, 0.3275, 0.6611], ["C", "2i", 0.2797, 0.5277, 0.4265], ["C", "2i", 0.3242, 0.3678, 0.5061], ["O", "2i", 0.0353, 0.3046, 0.1306], ["O", "2i", 0.0404, 0.1362, 0.3479], ["O", "2i", 0.1391, 0.0533, 0.8721], ["O", "2i", 0.1411, 0.7988, 0.4181], ["O", "2i", 0.2345, 0.6679, 0.0284], ["O", "2i", 0.3719, 0.0049, 0.664], ["O", "2i", 0.4224, 0.2859, 0.1385], ["O", "2i", 0.4192, 0.2594, 0.4295], ["O", "2i", 0.4546, 0.1581, 0.851], ["S", "2i", 0.3148, 0.1226, 0.7673]], "relaxed_in": "r²SCAN+rVV10", "starting_structure": "a measured one from the Crystallography Open Database"}, "values": {"sites": {"Pb": {"Vzz_1e21_V_per_m2": -17.1, "asymmetry": 0.8}, "H1": {"Vzz_1e21_V_per_m2": 2.53, "asymmetry": 0.2, "isotope": "2H", "quadrupole_coupling_size_MHz": 0.175, "highest_NQR_line_MHz": 0.14}, "H2": {"Vzz_1e21_V_per_m2": 2.81, "asymmetry": 0.05, "isotope": "2H", "quadrupole_coupling_size_MHz": 0.194, "highest_NQR_line_MHz": 0.148}, "H3": {"Vzz_1e21_V_per_m2": 3.34, "asymmetry": 0.11, "isotope": "2H", "quadrupole_coupling_size_MHz": 0.231, "highest_NQR_line_MHz": 0.18}, "H4": {"Vzz_1e21_V_per_m2": 3.93, "asymmetry": 0.09, "isotope": "2H", "quadrupole_coupling_size_MHz": 0.272, "highest_NQR_line_MHz": 0.21}, "H5": {"Vzz_1e21_V_per_m2": 2.84, "asymmetry": 0.09, "isotope": "2H", "quadrupole_coupling_size_MHz": 0.196, "highest_NQR_line_MHz": 0.152}, "H6": {"Vzz_1e21_V_per_m2": 3.56, "asymmetry": 0.1, "isotope": "2H", "quadrupole_coupling_size_MHz": 0.246, "highest_NQR_line_MHz": 0.191}, "H7": {"Vzz_1e21_V_per_m2": 3.14, "asymmetry": 0.16, "isotope": "2H", "quadrupole_coupling_size_MHz": 0.217, "highest_NQR_line_MHz": 0.171}, "H8": {"Vzz_1e21_V_per_m2": 3.06, "asymmetry": 0.11, "isotope": "2H", "quadrupole_coupling_size_MHz": 0.211, "highest_NQR_line_MHz": 0.164}, "C1": {"Vzz_1e21_V_per_m2": 3.64, "asymmetry": 0.44}, "C2": {"Vzz_1e21_V_per_m2": -0.73, "asymmetry": 0.78}, "C3": {"Vzz_1e21_V_per_m2": 3.51, "asymmetry": 0.13}, "C4": {"Vzz_1e21_V_per_m2": -3.66, "asymmetry": 0.31}, "C5": {"Vzz_1e21_V_per_m2": 1.46, "asymmetry": 0.49}, "C6": {"Vzz_1e21_V_per_m2": 1.05, "asymmetry": 0.17}, "C7": {"Vzz_1e21_V_per_m2": -3.42, "asymmetry": 0.27}, "O1": {"Vzz_1e21_V_per_m2": -10.8, "asymmetry": 0.85, "Vzz_axis": "at 87° to its shortest bond (to C)", "isotope": "17O", "quadrupole_coupling_size_MHz": 6.7, "highest_NQR_line_MHz": 1.82}, "O2": {"Vzz_1e21_V_per_m2": 9.49, "asymmetry": 0.9, "Vzz_axis": "towards a neighbouring C", "isotope": "17O", "quadrupole_coupling_size_MHz": 5.88, "highest_NQR_line_MHz": 1.58}, "O3": {"Vzz_1e21_V_per_m2": 12.4, "asymmetry": 0.1, "Vzz_axis": "towards a neighbouring S", "isotope": "17O", "quadrupole_coupling_size_MHz": 7.66, "highest_NQR_line_MHz": 2.29}, "O4": {"Vzz_1e21_V_per_m2": 13.2, "asymmetry": 0.64, "Vzz_axis": "at 55° to the line to its nearest atom, an H", "isotope": "17O", "quadrupole_coupling_size_MHz": 8.16, "highest_NQR_line_MHz": 2.29}, "O5": {"Vzz_1e21_V_per_m2": -13.1, "asymmetry": 0.86, "Vzz_axis": "at 89° to the line to its nearest atom, an H", "isotope": "17O", "quadrupole_coupling_size_MHz": 8.08, "highest_NQR_line_MHz": 2.19}, "O6": {"Vzz_1e21_V_per_m2": 12.2, "asymmetry": 0.18, "Vzz_axis": "towards a neighbouring S", "isotope": "17O", "quadrupole_coupling_size_MHz": 7.56, "highest_NQR_line_MHz": 2.25}, "O7": {"Vzz_1e21_V_per_m2": -11.6, "asymmetry": 0.86, "Vzz_axis": "at 85° to the line to its nearest atom, an H", "isotope": "17O", "quadrupole_coupling_size_MHz": 7.18, "highest_NQR_line_MHz": 1.94}, "O8": {"Vzz_1e21_V_per_m2": 14.1, "asymmetry": 0.7, "Vzz_axis": "at 49° to the line to its nearest atom, an H", "isotope": "17O", "quadrupole_coupling_size_MHz": 8.72, "highest_NQR_line_MHz": 2.42}, "O9": {"Vzz_1e21_V_per_m2": 12.2, "asymmetry": 0.1, "Vzz_axis": "towards a neighbouring S", "isotope": "17O", "quadrupole_coupling_size_MHz": 7.54, "highest_NQR_line_MHz": 2.26}, "S": {"Vzz_1e21_V_per_m2": 1.39, "asymmetry": 0.93, "isotope": "33S", "quadrupole_coupling_size_MHz": 2.33, "highest_NQR_line_MHz": 1.32}}}, "ground_state": {"method": "r²SCAN+rVV10", "program": "dft", "energy_above_hull_meV_per_atom": 122, "magnetic_order": "none"}, "notes_on_the_results": {"notes": ["By Löwdin's projections, O4's p orbital along the axis of Vzz holds 1.36 electrons, and the two across it 1.74 each on average; O5's p orbital along the axis of Vzz holds 1.91 electrons, and the two across it 1.57 each on average; O8's p orbital along the axis of Vzz holds 1.34 electrons, and the two across it 1.74 each on average. These counts move charge from anions to cations, so they compare only between sites with like neighbours, and to about 0.03 electron. In our tests such counts followed large changes of a gradient, but not always those of about 10%.", "Where the asymmetry is near 1, Vzz's sign and axis say little.", "The remaining notes are on the crystal's structure and ground state.", "Its volume ends 5% smaller than in the measured structure from which it began. The calculation leaves out thermal and zero-point expansion."]}, "run_times": {"this_property": ["r²SCAN+rVV10 single point with electric field gradients (52 atoms, 80 k-points): 24 s on 16 vCPUs (AMD EPYC).", "r²SCAN+rVV10 single point (52 atoms, 80 k-points): 35 s on 16 vCPUs (AMD EPYC).", "Together these used 16 vCPU-minutes."]}}